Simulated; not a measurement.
{"formula": "MgAu12Zn6", "space_group": "R-3", "property": "Bader charges", "method": {"name": "r²SCAN, with Bader's analysis of the density", "program": "our DFT code", "known_error": "In our tests on over 100 crystals, our DFT code's and VASP's mean charges of an element differed by 0.01 e in the median, and by about 0.3 e at most, in perchlorates, where our DFT code's match a calculation with all the electrons."}, "notes": ["Sites are numbered by element in the order of the structure's list, and are given only where an element's atoms differ by 0.05 e or more.", "A Bader charge is not an oxidation state: in a salt it's usually smaller, and in an alloy it also counts how the atoms share the space.", "Our own script averages the atoms' charges, and gives any maximum of the density on a bond between two like atoms of a non-metal or metalloid to those atoms.", "Electrons between the atoms, as in an electride, count as an atom's unless the density has a maximum there.", "The values leave out spin–orbit coupling."], "structure": {"cell": {"a": 12.41, "c": 7.017}, "sites": [["Mg", "3a", 0, 0, 0], ["Au", "18f", 0.0027, 0.1379, 0.3381], ["Au", "18f", 0.0633, 0.5068, 0.6729], ["Zn", "18f", 0.0275, 0.7493, 0.3239]], "relaxed_in": "r²SCAN", "starting_structure": "a calculated one from the Alexandria database"}, "values": {"mean_charges_e": {"Mg": 1.65, "Au": -0.44, "Zn": 0.6}, "charges_of_unlike_sites_e": {"Au1": -0.4, "Au2": -0.48}, "mean_basin_volumes_Å3": {"Mg": 5.7, "Au": 19.7, "Zn": 11.7}}, "ground_state": {"method": "r²SCAN", "program": "our DFT code", "energy_above_hull_meV_per_atom": 23, "magnetic_order": "none"}, "run_times": {"this_property": ["Our DFT code, r²SCAN single point with Bader charges (19 atoms, 7×7×7 k-mesh): 52 s on 16 vCPUs (Intel Xeon)."]}}